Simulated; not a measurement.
{"formula": "Co3Ga", "space_group": "Pmmn", "property": "magnetic moments under pressure", "method": {"name": "r²SCAN, from cells of slightly less and more volume with the shape and atoms relaxed, at 0 K", "program": "dft", "known_error": "In our tests of r²SCAN on three strongly magnetic metals, the net moment's fall with pressure was within 12% of the measured one in two of them, but three times too small in YFe₂, and in 29 crystals whose d ln m/d ln V was 1 or more, another meta-GGA found no magnetic order in half, and typically differed by a factor of two in the rest."}, "notes": ["The remaining notes are on the crystal's structure and ground state.", "r²SCAN puts the magnetic metals Cr, Fe and Co too low in energy beside many of their compounds, so one that has been made can seem unstable, most of all where that element is among its competing phases.", "r²SCAN can give a metal moments that are too large, or that the real one lacks, and can choose the wrong order."], "values": {"log_moment_slope_with_log_volume": 0.85, "hydrostatic_bulk_modulus_GPa": 185}, "structure": {"origin_choice": 2, "cell": {"a": 4.163, "b": 4.951, "c": 4.408}, "sites": [["Co", "2a", 0.25, 0.25, 0.1628], ["Co", "4e", 0.25, 0.0037, 0.66], ["Ga", "2b", 0.25, 0.75, 0.1629]], "relaxed_in": "r²SCAN", "starting_structure": "a calculated one from the Open Quantum Materials Database"}, "ground_state": {"method": "r²SCAN", "program": "dft", "energy_above_hull_meV_per_atom": 60, "magnetic_order": "ferromagnetic"}, "notes_on_the_results": {"notes": ["With 2% less and more volume (steps of 0.02 in ln V), and the shape and atoms relaxed, in the same magnetic order, the pressure changes by +3.87 and −3.55 GPa, which is a bulk modulus of 185 GPa. Each 1% of volume changes a by 0.33%, b by 0.25% and c by 0.42%.", "The integral of the spin density's size, which is 1.42 μB per atom, changes by −1.77% when squeezed and by +1.64% when stretched, so d ln m/d ln V is 0.85. The net moment changes by −0.086 and +0.077 μB per formula unit.", "The remaining notes are on the crystal's structure and ground state.", "Another structure of this formula, one built by analogy with a form of Fe₃Ga, in space group Fm-3m, lies 49 meV per atom below the crystal."]}, "run_times": {"this_property": ["r²SCAN relaxation in a fixed cell, 8 runs (8 atoms, 896 k-points, spin-polarised): from 15 s to 26 s (both of those: 3 steps) on 16 vCPUs (AMD EPYC), summing to 2.6 min."]}}